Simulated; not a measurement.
{"formula": "CuMnHfSe4", "space_group": "Imma", "property": "Bader charges", "method": {"name": "r²SCAN, with Bader's analysis of the density", "program": "our DFT code", "known_error": "In our tests on over 100 crystals, our DFT code's and VASP's mean charges of an element differed by 0.01 e in the median, and by about 0.3 e at most, in perchlorates, where our DFT code's match a calculation with all the electrons."}, "notes": ["Sites are numbered by element in the order of the structure's list, and are given only where an element's atoms differ by 0.05 e or more.", "A Bader charge is not an oxidation state: in a salt it's usually smaller, and in an alloy it also counts how the atoms share the space.", "Our own script averages the atoms' charges, and gives any maximum of the density on a bond between two like atoms of a non-metal or metalloid to those atoms.", "Electrons between the atoms, as in an electride, count as an atom's unless the density has a maximum there.", "The values leave out spin–orbit coupling.", "The remaining notes are on the crystal's structure and ground state.", "Without a U, r²SCAN can turn an insulating sulfide or selenide with moments into a metal, as r²SCAN did GaV₄S₈ in our tests, though most such metals had no gap in HSE06 either.", "r²SCAN can give a metal moments that are too large, or that the real one lacks, and can choose the wrong order."], "structure": {"cell": {"a": 7.581, "b": 7.627, "c": 10.73}, "sites": [["Cu", "4e", 0, 0.25, 0.6181], ["Mn", "4a", 0, 0, 0], ["Hf", "4c", 0.25, 0.25, 0.25], ["Se", "8h", 0, 0.004, 0.2469], ["Se", "8i", 0.236, 0.25, 0.0023]], "relaxed_in": "r²SCAN", "starting_structure": "a calculated one, made by putting other elements into a structure from the Materials Project or the Crystallography Open Database and relaxing it with the learned potential PET-OMat"}, "values": {"mean_charges_e": {"Cu": 0.5, "Mn": 1.2, "Hf": 2.09, "Se": -0.95}, "charges_of_unlike_sites_e": {"Se1": -0.99, "Se2": -0.91}, "mean_basin_volumes_Å3": {"Cu": 15.3, "Mn": 11.6, "Hf": 13.2, "Se": 28.8}}, "ground_state": {"method": "r²SCAN", "program": "our DFT code", "energy_above_hull_meV_per_atom": 22, "magnetic_order": "ferromagnetic"}, "run_times": {"this_property": ["Our DFT code, r²SCAN single point with Bader charges (14 atoms, 300 k-points, spin-polarised): 79 s on 16 vCPUs (AMD EPYC)."]}}